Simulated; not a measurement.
{"material": "amorphous LaAlO₃", "defect": "Se in place of Al", "method": "These results are calculated by density functional theory, in the hybrid HSE06 unless a key names another functional. The film is modelled by 6 periodic cells, with no surface, which were chosen from 8 for a low energy and a wide gap. First the learned potential PET-MAD-S 1.6 quenched them from the melt at about 60 K/ps, with springs to keep hot anions from pairing. r²SCAN then aged each by keeping whichever of over 100 local disturbances lowered it, and r²SCAN+rVV10 relaxed it to zero stress. Plain r²SCAN then relaxed its atoms once more. Each site is a random Al atom of a cell. The film only relaxes about the defect, and isn't melted or annealed with it, so an impurity that was there during growth may be bonded otherwise. Our plane-wave PAW DFT code relaxed each charge at fixed volume and spin, first in r²SCAN (500 eV) from distorted starts and from the neighbouring charges' structures, and then in HSE06 (450 eV) from the best of those, and at some sites also from the bond that two holes make in the cell with nothing added, at the k-point (¼, ¼, ¼), with Γ too for the band edges. Spin–orbit coupling and zero-point motion are left out. Charged cells have Kumagai and Oba's correction, and vertical levels that of Gake et al., both in our own code, with the film's dielectric constants from perturbation theory in r²SCAN, at Γ in one to three of its cells. A carrier that is trapped away from the defect gets a point charge of its own, even in a neutral cell. Where such a neutral has one pair and no spin, the defect's point charge is shifted by the dipole of the ions' moves. With a distant carrier the correction is rough, and can be off by more than the error stated below.", "known_error": "In our tests, mostly on vacancies, H and main-group guests in oxides and nitrides, a site's thermodynamic level in HSE06 moved by 0.05 eV in VASP at the same structures (root mean square), by 0.2 in a cell four times as large, and by 0.2 with 60% more starts, which moved a mean of six sites by 0.1. Most hardly moved, and a few by 1 eV or more. Those starts moved HSE06's vertical levels by 0.4 eV, and formation energies in both HSE06 and r²SCAN by 0.2, apart from two sites in Si₃N₄. Where we compared them, HSE06's gaps of such cells lay from about 1.5 eV under measured ones (SiO₂ and AlN) to about 1 over (Nb₂O₅), so whether a level near an edge is in a real film's gap isn't settled.", "check_against_measurements": "In HSE06, eleven vertical levels in amorphous oxides were 0.9 eV from measured absorption, photoemission and detrapping energies (root mean square), which misses our bar of 0.6, though an absorption also has the attraction that these leave out. The error in a change was 1.2 eV, against 2.1 for predicting none. HSE06's thermodynamic levels in two silicate glasses failed against redox potentials in melts: under 80% of pairs were in order, and changes were worse than predicting none. A melt compensates each charge and these cells don't, and the errors follow the defect's charge, by about 1 eV for each unit.", "definitions": "A level is the Fermi level at which two relaxed charges are equal in energy, whatever barrier lies between them. A vertical level keeps the atoms of its first charge, and has no attraction between electron and hole. Each method's edges are its own highest filled and lowest empty levels of the same cell with nothing added. They can be tail states, and they and the film's own traps can lie on the miscoordinated atoms that a fast quench leaves. U is the level at which a charge gains an electron less that at which it loses one. It is given only at sites where every carrier is on or beside the defect, and the spin on the Se changes in both steps with no bond between anions made or broken, so its mean needn't be the difference of the mean levels. A carrier counts as spread if under about half of it lies in a sphere of 15 atoms' volume. So small a cell can't hold a shallow, hydrogen-like state. A state with no unpaired electron is spin-restricted. Each method has its own state of each charge, which is the lowest that it found before any correction, except that one with a spread carrier has to be 0.7 eV lower to count, and one with a carrier trapped elsewhere 0.5 eV. Charges that weren't tried can be lower, as the film itself can trap further carriers. A bond is any contact within 0.45 Å of the covalent radii's sum that no third atom bridges at over 80°. But two cations, or two anions, that have two N or O neighbours in common count as bonded only if they share a filled orbital near the gap. Formation energies have the Fermi level at the method's own valence edge, and exchange atoms with trigonal Se and fcc Al. They leave out what the glass itself gained, where undoing the defect shows a gain. If the Se held all the change, its formal valence would be the charge plus 3. An atom's spin or share is that in its Voronoi cell. Where a state lists contacts between the film's cations, two that have an N or O neighbour in common appear only if they share a filled orbital near the gap. A real bond can be missing from that list.", "charges_tried": ["+3", "+2", "+1", "0"], "site": "1 of 6", "place_angstrom": [10.85, 7.65, 5.43], "bonds_of_the_Al_that_was_there_in_r2scan": "O at 1.75, O at 1.76, O at 1.77, O at 1.82 Å", "the_host_cells_atoms_by_number_of_bonds_in_r2scan": {"Al": {"4": 18, "5": 3}, "La": {"6": 6, "7": 9, "8": 5, "9": 1}, "O": {"3": 19, "4": 42, "5": 2}}, "structure_before_relaxing_made_from_the_r2scan_host": {"lattice_angstrom": [[11.308, -0.097, 0.206], [-0.097, 11.416, 0.007], [0.204, 0.007, 11.607]], "positions_angstrom": {"Al1": [1.47, 2.74, 6.25], "Al2": [2.61, 8.55, 4.9], "Al3": [5.11, 5.37, 9.05], "Al4": [10.72, 0.56, 5.37], "Al5": [3.9, 3.0, 1.41], "Al6": [9.84, 9.94, 7.42], "Al7": [2.59, 4.5, 3.79], "Al8": [9.4, 4.23, 0.49], "Al9": [3.88, 0.74, 11.05], "Al10": [4.68, 2.21, 4.29], "Al11": [1.26, 10.45, 0.66], "Al12": [3.54, 9.13, 10.35], "Al13": [1.08, 6.88, 10.67], "Al14": [7.06, 7.38, 7.76], "Al15": [10.46, 9.15, 10.4], "Al16": [0.74, 9.8, 3.15], "Al17": [0.61, 4.41, 1.35], "Al18": [4.67, 7.02, 3.39], "Al19": [3.34, 0.16, 5.91], "Al20": [7.64, 9.97, 2.11], "La21": [6.93, 4.98, 2.39], "La22": [7.05, 3.17, 10.75], "La23": [7.0, 4.27, 6.32], "La24": [4.63, 10.68, 2.52], "La25": [1.61, 1.46, 2.86], "La26": [2.09, 5.69, 7.29], "La27": [3.55, 5.96, 0.56], "La28": [10.14, 7.19, 1.77], "La29": [7.06, 10.79, 10.01], "La30": [7.03, 7.64, 11.42], "La31": [4.37, 8.85, 7.37], "La32": [9.77, 5.81, 8.59], "La33": [1.37, 3.31, 9.9], "La34": [1.24, 11.2, 8.58], "La35": [10.24, 0.76, 11.65], "La36": [6.98, 11.3, 6.13], "La37": [7.73, 7.98, 4.71], "La38": [4.73, 2.14, 8.08], "La39": [10.33, 4.53, 4.85], "La40": [9.42, 1.89, 8.11], "La41": [8.16, 1.67, 3.16], "O42": [8.83, -0.09, 1.9], "O43": [5.46, 1.11, 10.31], "O44": [1.05, 4.07, 3.05], "O45": [3.28, 5.95, 3.18], "O46": [8.37, 1.33, 10.23], "O47": [6.22, 4.05, 8.69], "O48": [2.42, 3.74, 0.78], "O49": [3.03, 7.37, 6.08], "O50": [0.83, 0.72, 0.96], "O51": [9.27, 3.98, 6.99], "O52": [4.03, 8.61, 3.82], "O53": [9.3, 4.18, 10.26], "O54": [8.14, 8.28, 2.21], "O55": [8.94, 9.78, 10.97], "O56": [5.25, 9.03, 9.96], "O57": [11.01, 3.25, 0.4], "O58": [10.76, 9.21, 8.68], "O59": [0.01, 11.2, 3.86], "O60": [0.2, 9.25, 1.59], "O61": [5.29, 3.91, 0.98], "O62": [2.28, 4.11, 5.46], "O63": [8.03, 6.43, 6.65], "O64": [5.95, 1.5, 3.35], "O65": [5.06, 2.96, 5.77], "O66": [0.86, 5.82, 9.3], "O67": [6.89, 10.2, 3.76], "O68": [5.47, 5.98, 10.64], "O69": [3.55, 4.52, 8.88], "O70": [0.3, 2.2, 5.05], "O71": [9.04, 0.99, 5.26], "O72": [10.21, 4.85, 2.09], "O73": [9.87, 6.86, 4.19], "O74": [2.8, 9.53, 8.83], "O75": [7.05, 1.78, 7.45], "O76": [2.47, 1.4, 6.81], "O77": [3.68, 3.2, 3.19], "O78": [5.31, 6.98, 1.72], "O79": [2.21, 10.49, 2.44], "O80": [11.23, 1.38, 9.61], "O81": [0.78, 3.56, 7.61], "O82": [0.45, 10.33, 10.75], "O83": [5.43, 6.63, 7.86], "O84": [3.59, 0.8, 4.32], "O85": [8.13, 3.95, 4.2], "O86": [8.21, 5.77, 0.66], "O87": [6.28, 10.05, 0.96], "O88": [6.06, 6.34, 4.24], "O89": [0.99, 5.96, 0.57], "O90": [4.71, 11.34, 6.86], "O91": [3.79, 1.29, 1.13], "O92": [8.23, 3.04, 1.16], "O93": [2.86, 1.42, 9.79], "O94": [11.26, 6.31, 6.47], "O95": [3.17, 10.48, 11.45], "O96": [10.81, 7.54, 10.97], "O97": [0.94, 8.45, 4.29], "O98": [9.76, 8.92, 5.99], "O99": [7.98, 7.35, 9.24], "O100": [2.65, 7.69, 10.85], "O101": [6.69, 8.86, 6.8], "O102": [10.95, -0.05, 6.99], "O103": [2.56, 10.01, 5.87], "O104": [8.41, 10.8, 7.94], "Se105": [10.85, 7.65, 5.43]}}, "gap_in_hse06_ev": 5.22, "gap_in_r2scan_ev": 4.06, "levels": [{"charges": "+3/+2", "above_valence_edge_in_hse06_ev": 1.36, "below_conduction_edge_in_hse06_ev": 3.86, "above_valence_edge_in_r2scan_ev": 0.37, "notes_on_hse06": ["Here a carrier lies mainly on the film's atoms beyond the defect's first neighbours at charge +3 and +2, in a trap that the film has anyway or that the defect made."]}, {"charges": "+2/+1", "above_valence_edge_in_hse06_ev": 0.69, "below_conduction_edge_in_hse06_ev": 4.52, "above_valence_edge_in_r2scan_ev": 0.0, "notes_on_hse06": ["Here a carrier lies mainly on the film's atoms beyond the defect's first neighbours at charge +2, in a trap that the film has anyway or that the defect made."]}, {"charges": "+1/0", "above_valence_edge_in_hse06_ev": 2.94, "below_conduction_edge_in_hse06_ev": 2.28, "above_valence_edge_in_r2scan_ev": 2.03}, {"charges": "+3/+1", "above_valence_edge_in_hse06_ev": 1.03, "below_conduction_edge_in_hse06_ev": 4.19, "above_valence_edge_in_r2scan_ev": 0.18, "notes_on_hse06": ["Here a carrier lies mainly on the film's atoms beyond the defect's first neighbours at charge +3, in a trap that the film has anyway or that the defect made."]}], "vertical_levels": [{"from_charge": "0", "to_charge": "+1", "above_valence_edge_in_hse06_ev": 0.64, "below_conduction_edge_in_hse06_ev": 4.58}], "states_in_hse06": [{"charge": "+3", "unpaired_electrons": 0, "carriers": "some trapped elsewhere in the film", "lowest_of_the_charges_tried_at_fermi_levels": "below 1.03 eV", "formation_energy_in_r2scan_ev": 5.29, "correction_included_in_hse06_ev": 1.17, "bonds_of_the_added_Se": "O at 1.71, O at 1.72, O at 1.79 Å", "new_bonds_between_anions": ["O65–O75 at 1.46 Å"], "trapped_pairs": [{"what": "two holes, in a new bond", "mainly_on": [{"atom": "O65", "from_the_added_atom_angstrom": 7.6, "bonds": "O at 1.46, Al at 1.80, La at 2.58, La at 2.59 Å"}, {"atom": "O75", "from_the_added_atom_angstrom": 7.3, "bonds": "O at 1.46, La at 2.48, La at 2.49, La at 2.67 Å"}]}], "other_minima": [{"uncorrected_energy_over_this_in_hse06_ev": 0.89, "unpaired_electrons": 2}], "unpaired_electrons_tried_in_either_method": [0, 2], "starts": {"HSE06": 2, "r²SCAN": 13}, "largest_force_ev_per_angstrom": 0.028, "relaxed_positions_of_atoms_that_moved_over_0.15_angstrom": {"Al2": [2.7, 8.43, 4.79], "Al6": [9.67, 10.11, 7.55], "Al10": [4.65, 2.04, 4.19], "La23": [6.95, 4.56, 6.24], "La28": [10.27, 7.3, 1.78], "La32": [9.7, 5.84, 8.73], "La36": [6.89, 11.17, 5.95], "La38": [4.53, 2.11, 8.16], "La40": [9.57, 2.04, 8.22], "O47": [6.22, 3.85, 8.59], "O52": [4.21, 8.54, 3.85], "O58": [10.65, 9.32, 8.71], "O59": [0.12, 11.11, 3.96], "O60": [0.16, 9.4, 1.52], "O64": [5.94, 1.31, 3.35], "O65": [5.13, 2.8, 5.75], "O68": [5.55, 5.81, 10.61], "O71": [8.99, 0.86, 5.18], "O72": [10.22, 4.96, 2.2], "O73": [10.07, 7.16, 4.44], "O75": [6.35, 2.15, 6.21], "O79": [2.24, 10.58, 2.3], "O94": [11.07, 6.43, 6.63], "O97": [1.26, 8.29, 3.84], "O98": [9.49, 8.88, 6.23], "O103": [2.61, 9.88, 5.8], "O104": [8.21, 11.0, 7.91], "Se105": [10.91, 7.89, 5.74]}}, {"charge": "+2", "unpaired_electrons": 1, "carriers": "some trapped elsewhere in the film", "formation_energy_in_r2scan_ev": 5.65, "correction_included_in_hse06_ev": 0.57, "bonds_of_the_added_Se": "O at 1.71, O at 1.71, O at 1.78 Å", "atoms_with_most_spin": [{"atom": "O75", "spin": 0.75, "from_the_added_atom_angstrom": 7.0, "bonds": "La at 2.42, La at 2.52, La at 2.59, La at 2.79 Å"}, {"atom": "O65", "spin": 0.23, "from_the_added_atom_angstrom": 7.5, "bonds": "Al at 1.73, La at 2.45, La at 2.46 Å"}], "other_minima": [{"uncorrected_energy_over_this_in_hse06_ev": 2.67, "unpaired_electrons": 1}], "unpaired_electrons_tried_in_either_method": [1], "starts": {"HSE06": 3, "r²SCAN": 16}, "largest_force_ev_per_angstrom": 0.017, "relaxed_positions_of_atoms_that_moved_over_0.15_angstrom": {"Al2": [2.69, 8.44, 4.76], "Al6": [9.71, 10.04, 7.55], "Al16": [0.89, 9.79, 3.04], "La28": [10.28, 7.29, 1.79], "La32": [9.67, 5.81, 8.71], "La36": [6.9, 11.19, 5.99], "O52": [4.22, 8.54, 3.85], "O59": [0.15, 11.11, 3.93], "O60": [0.18, 9.4, 1.49], "O64": [5.97, 1.35, 3.43], "O65": [5.14, 2.84, 5.79], "O71": [9.03, 0.83, 5.16], "O73": [10.07, 7.12, 4.44], "O75": [6.9, 1.92, 7.1], "O79": [2.27, 10.58, 2.29], "O94": [11.06, 6.39, 6.62], "O97": [1.26, 8.28, 3.79], "O98": [9.51, 8.81, 6.24], "O103": [2.6, 9.91, 5.75], "O104": [8.26, 10.92, 7.93], "Se105": [10.92, 7.85, 5.73]}}, {"charge": "+1", "unpaired_electrons": 0, "carriers": "on or beside the defect", "lowest_of_the_charges_tried_at_fermi_levels": "above 1.03 eV and below 2.94 eV", "formation_energy_in_r2scan_ev": 5.65, "correction_included_in_hse06_ev": 0.22, "bonds_of_the_added_Se": "O at 1.71, O at 1.71, O at 1.77 Å", "unpaired_electrons_tried_in_either_method": [0, 2], "starts": {"HSE06": 1, "r²SCAN": 20}, "largest_force_ev_per_angstrom": 0.017, "relaxed_positions_of_atoms_that_moved_over_0.15_angstrom": {"Al2": [2.72, 8.44, 4.75], "Al6": [9.74, 9.96, 7.59], "Al16": [0.91, 9.78, 3.06], "La28": [10.27, 7.29, 1.81], "La32": [9.67, 5.74, 8.68], "La35": [10.23, 0.93, 11.67], "O52": [4.25, 8.55, 3.83], "O55": [8.83, 9.62, 11.01], "O59": [0.15, 11.09, 3.95], "O60": [0.2, 9.39, 1.52], "O71": [9.06, 0.85, 5.21], "O73": [10.06, 7.11, 4.43], "O75": [7.05, 1.82, 7.3], "O79": [2.28, 10.59, 2.31], "O82": [0.33, 10.48, 10.76], "O94": [11.08, 6.36, 6.6], "O95": [3.08, 10.55, 11.32], "O97": [1.29, 8.27, 3.8], "O98": [9.51, 8.73, 6.3], "O103": [2.64, 9.92, 5.72], "Se105": [10.92, 7.82, 5.73]}}, {"charge": "0", "unpaired_electrons": 1, "carriers": "on or beside the defect", "lowest_of_the_charges_tried_at_fermi_levels": "above 2.94 eV", "formation_energy_in_r2scan_ev": 7.69, "bonds_of_the_added_Se": "O at 1.72, O at 1.73 Å", "atoms_with_most_spin": [{"atom": "Se105", "spin": 0.58}, {"atom": "O94", "spin": 0.12, "from_the_added_atom_angstrom": 1.7, "bonds": "Se at 1.73, La at 2.54, La at 2.54, La at 2.73 Å"}, {"atom": "O97", "spin": 0.1, "from_the_added_atom_angstrom": 2.6, "bonds": "Al at 1.72, Al at 1.73 Å"}], "unpaired_electrons_tried_in_either_method": [1], "starts": {"HSE06": 1, "r²SCAN": 14}, "largest_force_ev_per_angstrom": 0.025, "relaxed_positions_of_atoms_that_moved_over_0.15_angstrom": {"Al6": [9.7, 10.07, 7.43], "La26": [2.22, 5.58, 7.34], "La39": [10.34, 4.3, 4.84], "O54": [8.24, 8.32, 2.34], "O60": [0.16, 9.4, 1.49], "O73": [9.96, 6.95, 4.49], "O79": [2.24, 10.57, 2.31], "O94": [11.28, 6.01, 6.47], "O97": [1.15, 8.34, 3.87], "O98": [9.23, 9.49, 5.86], "O104": [8.34, 10.93, 8.09], "Se105": [10.77, 7.55, 5.88]}}]}